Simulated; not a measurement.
{"formula": "Zn2TeSe", "space_group": "R3m", "property": "point defect", "of": {"defect": "Al on Zn's site", "site": ["Zn", "3a", 0, 0, 0]}, "method": {"name": "HSE06 supercell at one k-point, with the atoms held where r²SCAN+rVV10 left them after a search in PBEsol, and corrected for its size", "program": "VASP 6.6.1, with our DFT code for the band gap and the permittivities, and pydefect 0.10.1 for the correction", "known_error": "Twenty donors' levels were 0.13 eV from measured ones on average, but the eight deeper than 0.1 eV were 0.3 off and the worst 1.2."}, "notes": ["Charges from +1 to −1 were calculated, in a supercell of 48 atoms whose images lie 11.0 Å apart. There, at one mean-value k-point, away from Γ, VASP relaxed twelve defect structures with PBEsol, and then, with r²SCAN+rVV10, the best at each charge that the defect held. A relaxation stops, often at its first step in the second functional, once it is predicted to gain under 4 meV more in the first or 8 meV in the second, and that gain is counted. One that runs out of steps may have up to 50 meV left. The size correction (after Kumagai and Oba) uses a static permittivity of 10.0 to 10.2 by axis. Of two sites it is on the one that is lowest at a charge of +1, by 0.12 eV in PBEsol. Its other charges were started only there, and on another site its levels may differ.", "Only the nearest neighbours are listed, so longer bonds may be left out.", "A shallow level's depth isn't the hybrid's own, since the model takes its mass and permittivity from the study in r²SCAN.", "The remaining notes are on the crystal's structure and ground state.", "Without spin–orbit coupling, a narrow gap in r²SCAN+rVV10 of a compound of Sb, Te, Hg or Tl can be too wide as well as too narrow.", "With spin–orbit coupling a gap in r²SCAN+rVV10 is usually too narrow, so it needn't be nearer the real one than the gap without."], "caution": "Some of these results are doubtful; see the notes after them.", "values": {"host_band_gap_eV": 1.55, "stable_charges": [1, 0], "transition_levels": [{"charges": "+1/0", "above_valence_band_eV": 1.53, "below_conduction_band_eV": 0.02, "kind": "shallow donor"}]}, "structure": {"cell": {"a": 4.151, "c": 20.311}, "sites": [["Zn", "3a", 0, 0, 0], ["Zn", "3a", 0, 0, 0.4894], ["Te", "3a", 0, 0, 0.6189], ["Se", "3a", 0, 0, 0.1201]], "relaxed_in": "r²SCAN+rVV10", "starting_structure": "a calculated one from the Materials Project"}, "ground_state": {"method": "r²SCAN+rVV10", "program": "our DFT code", "energy_above_hull_meV_per_atom": 31, "magnetic_order": "none"}, "notes_on_the_results": {"notes": ["VASP then ran HSE06 on two of the defect's structures and on the perfect cell, with the atoms held. Those are the states that were stable in r²SCAN or might become so, and the hybrid hasn't tested any other charge. The valence-band top is the perfect cell's highest level, moved by r²SCAN's step from its k-point to the true top, and the gap of 1.5 eV is HSE06's by our DFT code. These values leave out spin–orbit coupling, which narrows the ground state's gap by 0.26 eV.", "As the Fermi level rises through the gap, the defect's charge goes from +1 to 0. (+1/0) is shallow: no deeper state of its electron was found, and a hydrogen-like model with a calculated band mass of 0.14 free-electron masses binds it by roughly 0.019 eV. No negative state was found to be stable in the gap.", "Counting from the valence-band top, the study from r²SCAN+rVV10's energies, in the same gap, has (+1/0) shallow, about 0.019 eV from the conduction-band bottom by a hydrogen-like model.", "At a charge of +1, it has 1 Se at 2.42 Å and 3 Te at 2.61 Å, where Zn had 1 Se at 2.44 Å and 3 Te at 2.59 Å.", "In HSE06 some of the charge is in a band at a charge of 0, so that state is left out.", "At a charge of −1 the extra electrons spread widely from each of the search's usual starting structures that settled in PBEsol, whose conduction band lies too low. So four distorted starting structures were relaxed again at a k-point where that band lies 0.50 eV higher. The lowest structure that kept those electrons localised was relaxed in r²SCAN+rVV10 at the usual k-point, and kept them there too.", "These further numbers aren't settled. A state at a charge of 0 isn't counted, since some of the charge is in a band. If it is counted, then by HSE06's own states, at +1 and 0, (+1/0) lies 0.62 eV inside the conduction band. The energy of so spread an electron depends on the cell. At its one k-point, the perfect crystal's lowest empty level lies 0.95 eV above the conduction-band bottom, and the electron gains up to 0.11 eV by exchange with itself.", "The remaining notes are on the crystal's structure and ground state.", "Another structure of this formula, one from Alexandria in space group I-42d, lies 17 meV per atom below the crystal."]}, "run_times": {"this_property": ["Our DFT code, r²SCAN single point, 2 runs (4 atoms): 4 s (108 k-points) and 7 s (392 k-points) on 4 vCPUs.", "Our DFT code, r²SCAN single point with band energies, 3 runs (4 atoms): from 5 s (108 k-points, bands at 68 k-points) to 9 s (108 k-points, bands at 3 k-points) on 4 vCPUs, summing to 19 s.", "Our DFT code, HSE06 single point (4 atoms, 196 k-points): 26 s on 16 vCPUs (Intel Xeon).", "Our DFT code, r²SCAN DFPT Γ-point phonons, permittivity and Born charges with their ground state (4 atoms, 256 k-points, 864-point k-mesh for the density and further k-points of its own for the field's response): 2.5 min on 4 vCPUs (Intel Xeon Platinum 8488C).", "pydefect, finite-size charge corrections, 13 runs: 2 to 3 s each on 4 vCPUs, summing to 33 s.", "Its runs, timed or not, include those on the perfect crystal, and the semilocal search for the defect's structures."]}}